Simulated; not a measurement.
{"formula": "CoPd5Te", "space_group": "P4/mmm", "property": "magnetic ground state among collinear orders", "method": {"name": "r²SCAN", "program": "dft", "known_error": "On metals of V to Ni other than oxides and halides in our tests, it told rightly whether a magnet has a net moment or is an antiferromagnet in 82 of 96, made strong magnets' net moments 14% too large on average, and gave moments to 13 of 22 that have no magnetic order. Its competing phases and elements may have used any of our builds. Put on one zero, their energies agreed within 0.13 meV per atom in nine of ten, but about one magnetic run in fifty ended in another state."}, "notes": ["The moments are spins alone, and a site's is that within a sphere whose radius is about 0.4 of its atom's shortest bond.", "A label such as Pd1 counts that element's sites, in the structure's order.", "The values with spin–orbit coupling rest on a further run, with no atom moved and the spins started along c. All the others leave it out.", "Plain r²SCAN's moments in the antiferromagnetic metals that we tested were about right where the measured ones are large, but 1 to 2 μB too high where those are about 2 μB or less. Plain r²SCAN also gives moments, small or large, to many metals that have no magnetic order.", "r²SCAN puts the magnetic metals Cr, Fe and Co too low in energy beside many of their compounds, so this crystal's energy above the hull may be too high."], "caution": "Some of these results are doubtful; see the notes after them.", "structure": {"cell": {"a": 3.981, "c": 7.321}, "sites": [["Co", "1a", 0, 0, 0], ["Pd", "1c", 0.5, 0.5, 0], ["Pd", "4i", 0, 0.5, 0.2542], ["Te", "1d", 0.5, 0.5, 0.5]], "relaxed_in": "r²SCAN", "starting_structure": "a calculated one from the Alexandria database"}, "values": {"magnetic_order": "antiferromagnetic", "kind_of_order_is_decided_in_this_method": true, "net_moment_μB_per_formula_unit": 0.0, "site_moments_μB": {"Co": [2.46, -2.46], "Pd1": [0.11, -0.11], "Pd2": [0.1, -0.1]}, "with_spin_orbit": {"sizes_of_spin_moments_μB": {"Co": 2.45}}, "without_it_on_the_same_k_points": {"sizes_of_spin_moments_μB": {"Co": 2.46}}, "list_of_orders": [{"order": "the ground state's order (spins opposed in none of the Co–Co pairs at 3.98 Å and all at 7.32 Å)", "energy_meV_per_magnetic_atom": -10.4}, {"order": "parallel spins", "energy_meV_per_magnetic_atom": 0}, {"order": "spins opposed in half of the Co–Co pairs at 3.98 Å and all at 7.32 Å", "energy_meV_per_magnetic_atom": 11.2}, {"order": "spins opposed in half of the Co–Co pairs at 3.98 Å and none at 7.32 Å", "energy_meV_per_magnetic_atom": 14.9}, {"order": "spins opposed in all of the Co–Co pairs at 3.98 Å and all at 7.32 Å", "energy_meV_per_magnetic_atom": 25}]}, "ground_state": {"method": "r²SCAN", "program": "dft", "energy_above_hull_meV_per_atom": 31}, "notes_on_the_results": {"notes": ["By their coarse meshes of k-points, the list's energies can be several meV off.", "Spins are parallel out to 5.63 Å, and opposed in all of the Co–Co pairs at 7.32 Å and in none at 7.96 Å. The spins form alternating (001) layers, 7.3 Å apart.", "This is the lowest state found from seven collinear starts. The list's distances and energies, per Co, are from rougher runs with fewer k-points, on the structure relaxed from parallel spins. With the full k-points, and relaxed only where that promised a gain, this state lies 12.3 meV per Co below parallel spins. Relaxing this order promised next to no gain, so its structure is the one to which the parallel start relaxed. The list leaves out further states, from +26 up."]}}